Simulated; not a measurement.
{"series": "Gases through monolayer 1H-MoTe₂ with no defect", "what_changes": "the gas", "about": "These values are gathered from the members' own records, and the series may have further members that aren't given here. A pair of members is compared in the methods that have both. The methods disagree on it if two put it in opposite orders, each by more than any stated margin, and it's otherwise too close to tell if one is within that margin. Signs are counted likewise. A percentage is null where the mean size is within the margin. Agreement between methods doesn't show that they're right.", "quantities": [{"quantity": "the highest saddle on the lowest way through that was found, over the free gas and the empty sheet (negative where it's no barrier to a molecule that comes from the gas), in eV", "methods_and_checks": ["Plane-wave PAW DFT in VASP 6.6.1, on a neutral, free-standing sheet. r²SCAN+rVV10 (in TaS₂ and NbS₂, rev-vdW-DF2) relaxed the minima and paths, which the learned potential PET-MAD-S 1.6 proposed, and the other functionals are single points at its structures. Energies are static, with no zero-point terms. This kind missed four of its five marks against measurements, in r²SCAN+rVV10, one of them only for want of two rates. The barriers out of bilayer silica's cage for Ar, Kr and Xe are 1% under, 11% over and 22% over those that we infer from release temperatures on Ru (Zhong et al., Adv. Funct. Mater. 29, 1806583), so their rise from Ar to Xe is 57% too steep. Ten wells on graphene are 19% deeper in all than values scaled from graphite's, and neon's twice as deep. Three wells' heights are within 4%. Of twelve measured limits on rates through perfect sheets, ten are met, and for two we have no rate. We found no measured barrier for a known vacancy, boundary or hole, so those are unchecked. The search can miss a lower path or minimum. Eight random cases were searched again, harder and from another seed: seven gave the same within 2 meV, and one a top 16% higher. In cells 1.8 times as large, three cases on graphene and h-BN had tops and wells within 7%. The other functionals are at the main one's lattice constant, so part of their spread is strain. In graphene and h-BN, RPBE gains about 0.8 eV for each Å by which the sheet's bonds lengthen in all, which can be most of a low barrier, and rev-vdW-DF2 a third of that. On the chalcogenides that turns the relaxations' noise into up to 0.01 eV, or all of helium's well. "], "members": [{"member": "H₂", "note": "There is no barrier to give, as no path gave a reliable top. On the quicker settings the roughly relaxed images of one rise to about +3.69 eV from the free gas, though they may have skipped a higher point, or lie over a lower way."}, {"member": "He", "r²SCAN+rVV10": 3.76, "HSE06+D3(BJ)": 3.74, "rev-vdW-DF2": 3.69, "RPBE+D3(0)": 3.81}, {"member": "Ne", "r²SCAN+rVV10": 5.48, "HSE06+D3(BJ)": 5.75, "rev-vdW-DF2": 5.42, "RPBE+D3(0)": 5.77}], "agreement": {"margin": 0.05, "all methods": {"on_each_member's_sign": {"agree": 2, "disagree": 0}, "on_each_pair's_order": {"agree": 1, "disagree": 0}}, "HSE06+D3(BJ) against r²SCAN+rVV10": {"on_each_member's_sign": {"agree": 2, "disagree": 0}, "on_each_pair's_order": {"agree": 1, "disagree": 0}, "mean_difference": 0.125, "mean_absolute_difference_as_percent_of_the_mean_size": 3.1, "mean_absolute_difference_in_changes_between_members_as_percent_of_their_mean_size": 16.9}, "rev-vdW-DF2 against r²SCAN+rVV10": {"on_each_member's_sign": {"agree": 2, "disagree": 0}, "on_each_pair's_order": {"agree": 1, "disagree": 0}, "mean_difference": -0.065, "mean_absolute_difference_as_percent_of_the_mean_size": 1.4, "mean_absolute_difference_in_changes_between_members_as_percent_of_their_mean_size": 0.6}, "RPBE+D3(0) against r²SCAN+rVV10": {"on_each_member's_sign": {"agree": 2, "disagree": 0}, "on_each_pair's_order": {"agree": 1, "disagree": 0}, "mean_difference": 0.17, "mean_absolute_difference_as_percent_of_the_mean_size": 3.7, "mean_absolute_difference_in_changes_between_members_as_percent_of_their_mean_size": 14.0}}}, {"quantity": "the lowest unbonded minimum that was found at the opening before any hump of the way through, from above, over the free gas and the empty sheet (negative where it binds), in eV", "methods_and_checks": ["Plane-wave PAW DFT in VASP 6.6.1, on a neutral, free-standing sheet. r²SCAN+rVV10 (in TaS₂ and NbS₂, rev-vdW-DF2) relaxed the minima and paths, which the learned potential PET-MAD-S 1.6 proposed, and the other functionals are single points at its structures. Energies are static, with no zero-point terms. This kind missed four of its five marks against measurements, in r²SCAN+rVV10, one of them only for want of two rates. The barriers out of bilayer silica's cage for Ar, Kr and Xe are 1% under, 11% over and 22% over those that we infer from release temperatures on Ru (Zhong et al., Adv. Funct. Mater. 29, 1806583), so their rise from Ar to Xe is 57% too steep. Ten wells on graphene are 19% deeper in all than values scaled from graphite's, and neon's twice as deep. Three wells' heights are within 4%. Of twelve measured limits on rates through perfect sheets, ten are met, and for two we have no rate. We found no measured barrier for a known vacancy, boundary or hole, so those are unchecked. The search can miss a lower path or minimum. Eight random cases were searched again, harder and from another seed: seven gave the same within 2 meV, and one a top 16% higher. In cells 1.8 times as large, three cases on graphene and h-BN had tops and wells within 7%. The other functionals are at the main one's lattice constant, so part of their spread is strain. In graphene and h-BN, RPBE gains about 0.8 eV for each Å by which the sheet's bonds lengthen in all, which can be most of a low barrier, and rev-vdW-DF2 a third of that. On the chalcogenides that turns the relaxations' noise into up to 0.01 eV, or all of helium's well. "], "members": [{"member": "H₂", "r²SCAN+rVV10": -0.029, "HSE06+D3(BJ)": -0.049, "rev-vdW-DF2": -0.046, "RPBE+D3(0)": -0.062}, {"member": "He", "r²SCAN+rVV10": -0.009, "HSE06+D3(BJ)": -0.009, "rev-vdW-DF2": -0.02, "RPBE+D3(0)": -0.028}, {"member": "Ne", "r²SCAN+rVV10": -0.049, "HSE06+D3(BJ)": -0.037, "rev-vdW-DF2": -0.038, "RPBE+D3(0)": -0.046}], "agreement": {"margin": 0.02, "all methods": {"on_each_member's_sign": {"agree": 2, "disagree": 0, "too_close_to_tell": 1}, "on_each_pair's_order": {"agree": 0, "disagree": 0, "too_close_to_tell": 3}}, "HSE06+D3(BJ) against r²SCAN+rVV10": {"on_each_member's_sign": {"agree": 2, "disagree": 0, "too_close_to_tell": 1}, "on_each_pair's_order": {"agree": 1, "disagree": 0, "too_close_to_tell": 2}, "mean_difference": -0.00267, "mean_absolute_difference_as_percent_of_the_mean_size": 36.8, "mean_absolute_difference_in_changes_between_members_as_percent_of_their_mean_size": 80.0}, "rev-vdW-DF2 against r²SCAN+rVV10": {"on_each_member's_sign": {"agree": 2, "disagree": 0, "too_close_to_tell": 1}, "on_each_pair's_order": {"agree": 0, "disagree": 0, "too_close_to_tell": 3}, "mean_difference": -0.00567, "mean_absolute_difference_as_percent_of_the_mean_size": 44.8, "mean_absolute_difference_in_changes_between_members_as_percent_of_their_mean_size": 70.0}, "RPBE+D3(0) against r²SCAN+rVV10": {"on_each_member's_sign": {"agree": 2, "disagree": 0, "too_close_to_tell": 1}, "on_each_pair's_order": {"agree": 0, "disagree": 0, "too_close_to_tell": 3}, "mean_difference": -0.0163, "mean_absolute_difference_as_percent_of_the_mean_size": 63.2, "mean_absolute_difference_in_changes_between_members_as_percent_of_their_mean_size": 90.0}}}]}